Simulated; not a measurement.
{"formula": "HgIn2Te4", "space_group": "I-42m", "property": "relaxed structure and ground state", "method": {"name": "vdW-DF2", "program": "VASP 6.6.1", "in_general": "The crystal is relaxed with density functional theory in VASP, a plane-wave PAW code, using vdW-DF2, a nonlocal van der Waals functional, with spin. DFT starts from a learned potential's guess (PET-MAD or PET-OMat) where that lies near the starting structure, and from the starting structure too where the guess goes far. A few collinear magnetic orders are tried wherever a moment survives, and the relaxation keeps the starting symmetry unless such an order lowers it. All this is at 0 K, for perfectly ordered crystals, without zero-point energy, spin–orbit coupling or a Hubbard U. VASP gives the energies, forces and stresses, and our own optimiser moves the atoms and the cell, with the stress corrected for the finite cutoff.", "caveats": ["Spin–orbit coupling, which is left out, may narrow or close this gap. In our tests on 257 tellurides, pooled over methods from PBE and r²SCAN to hybrids and G₀W₀, it took 0.2 eV off the gap in the median, and up to 0.6.", "Two orderings of Hg and In have been reported. This is the one in I-42m, and the one in I-4 is calculated apart."]}, "values": {"volume_Å3_per_atom": 40.38, "density_g_per_cm3": 5.53, "formation_energy_eV_per_atom": -0.25, "band_gap_eV": 0.07, "least_direct_gap_eV": 0.07, "magnetic_order": "none"}, "structure": {"cell": {"a": 6.514, "c": 13.321}, "sites": [["Hg", "2a", 0, 0, 0], ["In", "4d", 0, 0.5, 0.25], ["Te", "8i", 0.2814, 0.2814, 0.1148]], "relaxed_in": "vdW-DF2", "starting_structure": "a guess, made by ordering Hg and In as in a defect stannite, in the cell of an entry of the Crystallography Open Database", "before_relaxation": {"space_group": "I-42m", "cell": {"a": 6.186, "c": 12.37}, "sites": [["Hg", "2a", 0, 0, 0], ["In", "4d", 0, 0.5, 0.25], ["Te", "8i", 0.273, 0.273, 0.113]]}}, "notes_on_the_results": {"notes": ["Relaxed HgIn₂Te₄: space group I-42m, 7 atoms in the primitive cell, 40.38 Å³ per atom, 5.53 g/cm³", "Neighbours: Hg has 4 Te at 3.01 Å [HgTe₄ tetrahedron, angles 105 to 119°]. In has 4 Te at 2.94 Å [InTe₄ tetrahedron, angles 104 to 112°]. Te has 2 In at 2.94 Å and 1 Hg at 3.01 Å.", "Formation energy: −0.250 eV per atom, from fcc Hg (space group Fm-3m, not its usual form), tetragonal In (space group I4/mmm) and trigonal Te (space group P3_121).", "Magnetism: no moments. No lower state came from starting with parallel spins.", "Band gap (vdW-DF2): 0.07 eV, direct, at Γ. Spin–orbit coupling, which is left out, may narrow or close this gap. In our tests on 257 tellurides, pooled over methods from PBE and r²SCAN to hybrids and G₀W₀, it took 0.2 eV off the gap in the median, and up to 0.6."]}, "run_times": {"this_calculation": ["The learned potential PET-MAD, first guess at the structure, which DFT may not use (7 atoms): 16 s on 4 vCPUs (AMD EPYC).", "VASP, vdW-DF2 single point, 3 runs (7 atoms, light settings): from 24 s (16 k-points, spin-polarised) to 48 s (5×5×5 k-mesh, spin-polarised) on 16 vCPUs (AMD EPYC), summing to 1.7 min.", "The learned potential PET-OMat, finite-difference Hessian to precondition DFT's relaxation, 3 runs (7 atoms): 10 to 11 s each on 4 vCPUs (AMD EPYC), summing to 32 s.", "VASP, vdW-DF2 relaxation, 3 runs (7 atoms): from 1.8 min (32 k-points, 4 steps) to 3.3 min (200 k-points, 3 steps) on 16 vCPUs (AMD EPYC), summing to 7.8 min.", "VASP, vdW-DF2 single point with band energies (7 atoms, 144 k-points, bands at 67 k-points): 1.7 min on 16 vCPUs (AMD EPYC).", "Together these used 3.0 vCPU-hours."]}}